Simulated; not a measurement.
{"formula": "Ru", "space_group": "P6_3/mmc", "property": "relaxed structure and ground state", "method": {"name": "SCAN", "program": "VASP 6.6.1", "in_general": "The crystal is relaxed with density functional theory in VASP, a plane-wave PAW code, using SCAN, a meta-GGA functional, with spin. DFT starts from a learned potential's guess (PET-MAD or PET-OMat) where that lies near the starting structure, and from the starting structure too where the guess goes far. A few collinear magnetic orders are tried wherever a moment survives, and the relaxation keeps the starting symmetry unless such an order lowers it. All this is at 0 K, for perfectly ordered crystals, without zero-point energy, spin–orbit coupling, a Hubbard U or long-range dispersion forces. VASP gives the energies, forces and stresses, and our own optimiser moves the atoms and the cell, with the stress corrected for the finite cutoff."}, "structure": {"cell": {"a": 2.696, "c": 4.243}, "sites": [["Ru", "2c", "1/3", "2/3", 0.25]], "relaxed_in": "SCAN", "starting_structure": "a measured one from the Crystallography Open Database", "before_relaxation": {"space_group": "P6_3/mmc", "cell": {"a": 2.706, "c": 4.282}, "sites": [["Ru", "2c", "1/3", "2/3", 0.25]]}}, "values": {"volume_Å3_per_atom": 13.35, "density_g_per_cm3": 12.57, "formation_energy_eV_per_atom": 0.0, "band_gap_eV": 0.0, "magnetic_order": "none"}, "measured": ["Measured at an unlisted temperature: a = 2.706 Å and c = 4.282 Å (Zapiski Vserossijskogo Mineralogicheskogo Obshchestva 127, 41, 1998; COD 9017842). The relaxed volume is 1.6% smaller."], "notes_on_the_results": {"notes": ["Relaxed Ru: space group P6_3/mmc, 2 atoms in the primitive cell, 13.35 Å³ per atom, 12.57 g/cm³", "Neighbours: Ru has 12 Ru (6 at 2.63 and 6 at 2.70 Å) [anticuboctahedron].", "Formation energy: 0.000 eV per atom, from hcp Ru (space group P6_3/mmc).", "Magnetism: no moments. No lower state came from starting with parallel spins. The first, coarse run had moments, which died in the relaxation.", "Band gap (SCAN): none, so it is a metal. The density of states at the Fermi level, averaged over about 0.1 eV, is 0.73 per eV per atom."]}, "run_times": {"this_calculation": ["VASP, SCAN single point, 3 runs (2 atoms, light settings): from 33 s (245 k-points, spin-polarised) to 77 s (1,764 k-points, spin-polarised) on 4 vCPUs (AMD EPYC), summing to 2.4 min.", "The learned potential PET-OMat, finite-difference Hessian to precondition DFT's relaxation, 3 runs (2 atoms): 7 to 10 s each on 4 vCPUs, summing to 26 s.", "VASP, SCAN relaxation, 3 runs (2 atoms): from 84 s (5,200 k-points, 4 steps) to 98 s (2,250 k-points, spin-polarised, 3 steps) on 16 vCPUs (Intel Xeon), summing to 4.6 min.", "VASP, SCAN single point with band energies (2 atoms, 2,025 k-points, bands at 304 k-points): 1.9 min on 4 vCPUs (AMD EPYC).", "Together these used 93 vCPU-minutes."]}}